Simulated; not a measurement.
{"material": "amorphous SiO₂/largely crystalline HfO₂ with an oxide layer of 50% Sc and 50% Sr", "family": "dipole layers between amorphous silica and largely crystalline hafnia", "design": {"dopant": "Sr", "codopant": "Sc", "share": 50}, "added_cations_1e14_per_cm2": {"Sc": 3.63, "Sr": 3.63}, "method": "Learned potentials made this structure. NEP89 quenched the two films, and PET-MAD relaxed them, and then, with every mass set to 25 u, melted the middle of the stack at 5000 K, held it at 3200 K for 4.5 ps, cooled it to 1400 K in 9 ps and then to 100 K, and relaxed it. r²SCAN at 500 eV (PAW, Γ point, dipole correction) then relaxed it for up to 12 steps, towards 0.12 eV/Å. Atoms tagged 0 stayed where the potentials put them, and those tagged 2 moved as one body. The undoped stacks' and crystalline oxides' values were calculated beforehand in the DFT code, with the same PAW files. A threshold shift is the vacuum step of a blank, which is the same stack with a layer of HfO₂, less this stack's.", "check_against_measurements": "This method missed its check: for six elements, differences between mean shifts were 0.32 V off, where 0.25 was allowed and predicting no change gives 0.44. That supports a large change's direction, and not its size. The other quantities are unchecked. Measured with Sc alone, in other stacks: −0.05 V for a whole film of its oxide, with fixed charge taken out (Adachi et al., ECS Transactions 11(4), 157, 2007). Measured with Sr alone, in other stacks: the most negative of five caps of unknown dose (Kirsch et al., Applied Physics Letters, 2008), whose shifts were 0.25 to 0.6 V in size (Sivasubramani et al., VLSI Symposium 2007).", "limits": "There is no silicon channel, gate metal or fixed charge, and the layer was put at the interface by hand. The potentials have no explicit long-range electrostatics. PET-MAD's energies favour large dipoles more than r²SCAN's do, so it probably exaggerates differences between layers. The slab's free faces can set its gap. The melt's height is fixed by an assumed volume for each oxide, which the added thickness mostly repeats.", "note": "This is one small glass. Its step scatters from glass to glass by 0.6 to 1.2 V, depending on the layer, so only the mean of many is a prediction. A state's shares are as the DFT code divides it among the atoms, and another division would give other shares.", "zero_of_the_shifts": "The blank only adds HfO₂ to HfO₂, which should shift nothing, yet its vacuum step lies 0.26 ± 0.05 V from that of the stack with no layer, for an unknown cause. So the zero of these shifts is unsure by about that much, and those from the blank were mostly more negative than the measured ones.", "threshold_shift_of_all_cells_V": {"mean": -0.715, "standard_error": 0.079, "cells": 128, "mean_from_the_stack_with_no_layer": -0.45}, "r2SCAN": {"vacuum_step_hafnia_less_silica_eV": -0.281, "slab_gap_eV": 3.764, "highest_filled_state_shares": {"Si": 0.02, "O": 0.95, "Hf": 0.01, "Sc": 0.01, "Sr": 0.01}, "lowest_empty_state_shares": {"Si": 0.04, "O": 0.25, "Hf": 0.0, "Sc": 0.7, "Sr": 0.0}, "threshold_shift_V": -1.572, "largest_force_left_eV_per_angstrom": 0.11, "dopants": {"Sc": {"effective_coordination_number": 4.9, "oxygen_bond_angstrom": 2.077, "share_of_its_oxygens_on_Si": 0.59, "share_of_its_oxygens_on_Hf": 0.47}, "Sr": {"effective_coordination_number": 5.05, "oxygen_bond_angstrom": 2.503, "share_of_its_oxygens_on_Si": 0.78, "share_of_its_oxygens_on_Hf": 0.26}}, "Si_O_Si_bridges": 41, "oxygens_on_one_Si": 14, "O_O_bonds": 0}, "structure_from_the_learned_potentials": {"cell_angstrom": [10.5, 10.5, 29.0], "elements": "Si Si Si O O O O O Si O O O O O O O O O Si O Si O O O Si O O O O O Si O Si O O Si Si O Si Si Si O O O Si O O O Si O O Si O Si Si O O O O O O O O Si O O O Si Si O Si Si Hf O O Hf Hf O Hf O O O O O O Hf O Hf O Hf Hf O O Hf Hf O O O O Hf O O Hf O O O O Hf Hf Hf O Hf O O O O O Hf O O O O O Hf O Hf Hf O Hf O O O Hf O Hf O O O O O Hf O O O Sc O O O O O O Sr Sr Sr O Sc Sc Sr O O O Sc", "tags": "101000110010010110110100101010110101100011110110011011010001100101011000122122212221121222221212122211121121112211112121112121221111222221211121111111111111111111", "positions_angstrom": [[6.366, 7.888, 11.17], [5.356, 6.507, 5.999], [5.145, 2.494, 9.102], [4.18, 5.397, 5.838], [1.628, 4.806, 5.766], [1.114, 8.47, 7.933], [4.986, 4.065, 9.115], [3.537, 6.1, 13.593], [8.049, 5.33, 6.21], [6.78, 2.412, 8.663], [7.11, 9.644, 14.589], [6.089, 2.103, 6.147], [2.906, 4.525, 8.062], [8.282, 2.915, 12.565], [0.042, 10.028, 6.134], [1.569, 5.689, 9.992], [5.277, 7.381, 12.277], [6.75, 5.894, 5.405], [3.104, 5.524, 9.358], [7.356, 6.776, 10.669], [1.043, 8.726, 6.34], [5.311, 8.324, 9.923], [2.514, 9.02, 5.781], [9.442, 9.755, 8.467], [0.649, 1.713, 9.636], [4.476, 9.098, 7.685], [2.633, 7.67, 11.758], [7.927, 3.803, 6.719], [1.101, 6.772, 14.315], [8.487, 1.21, 6.916], [0.504, 4.542, 10.346], [2.079, 1.053, 10.144], [0.017, 8.71, 9.09], [1.659, 3.978, 14.421], [3.513, 2.834, 6.125], [9.402, 1.737, 12.3], [7.93, 9.526, 13.192], [0.571, 7.324, 5.68], [4.574, 1.642, 6.498], [4.758, 7.742, 8.519], [3.229, 1.55, 11.304], [8.791, 0.346, 12.786], [0.248, 2.081, 13.138], [7.142, 3.522, 15.24], [0.358, 5.767, 6.119], [9.9, 1.594, 10.702], [0.727, 9.169, 10.445], [5.62, 6.753, 7.581], [9.351, 6.058, 8.645], [1.024, 3.264, 9.582], [9.448, 4.932, 9.872], [4.083, 9.208, 6.104], [3.948, 5.592, 10.825], [1.303, 3.322, 13.034], [9.804, 0.37, 7.338], [9.676, 7.397, 9.46], [4.896, 7.964, 5.38], [0.142, 5.61, 7.74], [4.504, 1.344, 8.103], [3.426, 0.13, 12.018], [0.532, 4.399, 11.969], [0.369, 1.413, 8.043], [4.37, 0.25, 5.68], [3.847, 6.656, 12.092], [9.456, 5.36, 5.384], [2.861, 6.361, 16.095], [3.315, 7.041, 8.685], [2.637, 7.124, 14.634], [7.67, 4.009, 13.742], [8.207, 6.273, 7.531], [3.06, 4.377, 6.439], [7.349, 2.369, 7.127], [6.423, 7.271, 18.133], [9.943, 5.025, 23.564], [6.446, 7.832, 23.62], [8.26, 10.024, 19.38], [1.196, 8.983, 23.189], [9.945, 10.275, 23.565], [8.194, 3.733, 23.193], [8.857, 5.036, 14.176], [1.195, 7.513, 21.798], [1.193, 4.989, 21.606], [2.944, 5.026, 23.56], [4.707, 3.246, 17.897], [6.358, 4.631, 13.066], [2.945, 1.15, 22.09], [1.195, 8.438, 17.889], [8.197, 8.982, 23.193], [6.442, 2.583, 23.62], [6.444, 1.146, 22.095], [1.194, 3.733, 23.188], [8.192, 2.262, 21.807], [7.998, 3.39, 17.917], [2.946, 6.4, 22.09], [8.161, 4.67, 19.576], [4.703, 10.239, 21.607], [6.498, 8.849, 19.509], [2.946, 7.836, 23.615], [4.7, 4.99, 21.608], [4.695, 3.733, 23.19], [3.03, 3.552, 19.87], [1.13, 5.915, 17.929], [1.158, 9.948, 19.409], [8.195, 7.512, 21.804], [8.271, 8.543, 17.619], [10.067, 3.684, 16.465], [8.194, 4.986, 21.61], [2.927, 7.274, 18.118], [9.976, 7.286, 18.209], [3.002, 2.108, 18.42], [4.697, 7.514, 21.802], [9.942, 1.147, 22.093], [2.963, 8.832, 19.597], [1.455, 3.299, 17.996], [8.127, 5.964, 18.077], [6.629, 6.957, 16.057], [8.194, 10.237, 21.61], [6.448, 2.104, 18.349], [6.444, 5.023, 23.567], [8.197, 0.917, 17.915], [6.425, 6.102, 19.952], [2.93, 6.115, 19.853], [1.193, 10.239, 21.606], [10.026, 2.301, 18.02], [9.948, 7.835, 23.616], [4.706, 9.877, 19.421], [4.698, 8.983, 23.191], [1.192, 2.262, 21.799], [1.244, 4.678, 19.517], [7.049, 9.2, 11.847], [6.439, 0.858, 19.928], [9.96, 6.097, 19.94], [6.446, 6.397, 22.094], [4.695, 2.264, 21.801], [9.944, 6.398, 22.092], [6.445, 10.273, 23.569], [2.946, 10.276, 23.559], [4.735, 0.727, 17.859], [2.943, 2.586, 23.614], [1.222, 0.857, 17.947], [4.728, 4.697, 19.51], [2.994, 0.833, 19.951], [9.945, 2.585, 23.618], [9.902, 8.84, 19.619], [2.678, 9.32, 10.782], [9.943, 0.869, 19.892], [4.77, 5.968, 17.963], [4.662, 8.484, 17.755], [9.958, 3.573, 19.581], [3.189, 8.593, 14.661], [4.635, 1.967, 10.58], [6.756, 4.528, 10.752], [5.039, 5.025, 15.258], [10.379, 7.01, 12.305], [9.687, 6.625, 16.232], [0.854, 5.285, 15.777], [8.446, 4.755, 16.26], [4.949, 9.65, 15.59], [6.413, 3.526, 19.827], [2.622, 2.751, 12.208], [8.921, 8.304, 13.593], [8.238, 7.979, 15.542]]}, "structure_after_r2SCAN": {"cell_angstrom": [10.5, 10.5, 29.0], "elements": "Si Si Si O O O O O Si O O O O O O O O O Si O Si O O O Si O O O O O Si O Si O O Si Si O Si Si Si O O O Si O O O Si O O Si O Si Si O O O O O O O O Si O O O Si Si O Si Si Hf O O Hf Hf O Hf O O O O O O Hf O Hf O Hf Hf O O Hf Hf O O O O Hf O O Hf O O O O Hf Hf Hf O Hf O O O O O Hf O O O O O Hf O Hf Hf O Hf O O O Hf O Hf O O O O O Hf O O O Sc O O O O O O Sr Sr Sr O Sc Sc Sr O O O Sc", "tags": "101000110010010110110100101010110101100011110110011011010001100101011000122122212221121222221212122211121121112211112121112121221111222221211121111111111111111111", "positions_angstrom": [[6.418, 7.798, 11.017], [5.356, 6.507, 5.999], [5.16, 2.491, 9.074], [4.18, 5.397, 5.838], [1.628, 4.806, 5.766], [1.114, 8.47, 7.933], [5.021, 4.05, 9.0], [3.638, 5.893, 13.436], [8.049, 5.33, 6.21], [6.78, 2.412, 8.663], [7.182, 9.244, 14.424], [6.089, 2.103, 6.147], [2.906, 4.525, 8.062], [8.245, 2.612, 12.348], [0.042, 10.028, 6.134], [1.555, 5.663, 10.005], [5.459, 7.17, 12.18], [6.75, 5.894, 5.405], [3.078, 5.523, 9.338], [7.28, 6.712, 10.278], [1.043, 8.726, 6.34], [5.231, 8.354, 9.937], [2.514, 9.02, 5.781], [9.442, 9.755, 8.467], [0.732, 1.645, 9.609], [4.476, 9.098, 7.685], [2.827, 7.618, 11.661], [7.927, 3.803, 6.719], [1.173, 6.436, 14.129], [8.487, 1.21, 6.916], [0.509, 4.477, 10.344], [2.185, 0.963, 10.003], [0.017, 8.71, 9.09], [1.885, 3.681, 14.312], [3.513, 2.834, 6.125], [9.446, 1.514, 12.214], [8.039, 9.268, 13.056], [0.571, 7.324, 5.68], [4.574, 1.642, 6.498], [4.758, 7.742, 8.519], [3.311, 1.437, 11.19], [8.924, 0.103, 12.758], [0.254, 1.948, 13.07], [7.075, 3.031, 14.99], [0.358, 5.767, 6.119], [9.997, 1.397, 10.644], [0.818, 9.106, 10.418], [5.62, 6.753, 7.581], [9.351, 6.058, 8.645], [1.063, 3.207, 9.594], [9.473, 4.9, 9.851], [4.083, 9.208, 6.104], [3.988, 5.499, 10.725], [1.346, 3.146, 12.933], [9.804, 0.37, 7.338], [9.702, 7.387, 9.466], [4.896, 7.964, 5.38], [0.142, 5.61, 7.74], [4.504, 1.344, 8.103], [3.544, 0.007, 11.869], [0.567, 4.286, 11.954], [0.369, 1.413, 8.043], [4.37, 0.25, 5.68], [3.985, 6.534, 12.003], [9.456, 5.36, 5.384], [2.942, 6.014, 15.881], [3.315, 7.041, 8.685], [2.685, 6.834, 14.484], [7.508, 3.618, 13.517], [8.207, 6.273, 7.531], [3.06, 4.377, 6.439], [7.349, 2.369, 7.127], [6.502, 6.762, 17.83], [10.037, 4.454, 23.206], [6.54, 7.261, 23.261], [8.342, 9.527, 19.015], [1.29, 8.412, 22.83], [10.039, 9.704, 23.207], [8.287, 3.161, 22.834], [8.606, 4.741, 13.926], [1.289, 6.942, 21.439], [1.287, 4.418, 21.248], [3.037, 4.454, 23.201], [4.781, 2.774, 17.5], [6.168, 4.167, 12.84], [3.039, 0.578, 21.731], [1.27, 7.97, 17.588], [8.29, 8.411, 22.834], [6.535, 2.011, 23.262], [6.538, 0.575, 21.736], [1.288, 3.162, 22.829], [8.286, 1.69, 21.448], [8.062, 2.923, 17.55], [3.039, 5.828, 21.731], [8.25, 4.135, 19.23], [4.797, 9.667, 21.249], [6.59, 8.328, 19.192], [3.039, 7.264, 23.257], [4.794, 4.418, 21.25], [4.789, 3.162, 22.832], [3.104, 3.007, 19.503], [1.202, 5.463, 17.64], [1.227, 9.469, 19.06], [8.289, 6.941, 21.445], [8.329, 8.063, 17.28], [10.101, 3.298, 16.106], [8.288, 4.415, 21.251], [3.022, 6.82, 17.86], [10.041, 6.802, 17.925], [3.069, 1.608, 18.042], [4.791, 6.942, 21.443], [10.036, 0.576, 21.734], [3.064, 8.328, 19.289], [1.561, 2.854, 17.567], [8.244, 5.499, 17.805], [6.766, 6.31, 15.787], [8.288, 9.666, 21.252], [6.534, 1.615, 17.973], [6.538, 4.452, 23.208], [8.303, 0.452, 17.551], [6.503, 5.552, 19.598], [3.02, 5.568, 19.525], [1.287, 9.667, 21.247], [10.104, 1.846, 17.581], [10.042, 7.263, 23.257], [4.806, 9.381, 19.076], [4.792, 8.412, 22.832], [1.286, 1.691, 21.44], [1.329, 4.149, 19.165], [7.162, 9.07, 11.679], [6.529, 0.332, 19.543], [10.06, 5.546, 19.608], [6.54, 5.825, 21.735], [4.789, 1.692, 21.442], [10.038, 5.827, 21.733], [6.539, 9.702, 23.21], [3.04, 9.704, 23.2], [4.814, 0.252, 17.5], [3.036, 2.014, 23.255], [1.292, 0.398, 17.591], [4.802, 4.167, 19.157], [3.075, 0.312, 19.57], [10.039, 2.013, 23.259], [9.965, 8.323, 19.301], [2.827, 9.216, 10.603], [10.034, 0.324, 19.541], [4.838, 5.486, 17.646], [4.768, 8.011, 17.422], [10.052, 3.036, 19.182], [3.147, 8.331, 14.517], [4.71, 1.953, 10.549], [6.822, 4.447, 10.616], [4.935, 4.518, 15.118], [10.769, 7.093, 12.096], [9.755, 6.168, 15.932], [0.923, 4.91, 15.612], [8.409, 4.358, 15.951], [4.973, 9.399, 15.327], [6.485, 2.987, 19.464], [2.62, 2.593, 12.056], [9.011, 8.001, 13.324], [8.292, 7.443, 15.223]]}, "run_times": ["melt and quench of 2 cells with the learned potential PET-MAD, 64 runs (162 atoms): 1,805 to 4,701 s each on 4 vCPUs (AMD EPYC, Intel Xeon).", "r²SCAN relaxation, 128 runs (162 atoms): 118 to 1,779 s each on 16 vCPUs (AMD EPYC, Intel Xeon).", "HSE06 single point, 4 runs (162 atoms): 430 to 992 s each on 16 vCPUs (AMD EPYC, Intel Xeon)."]}